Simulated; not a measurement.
{"formula": "CaLaIr2Al", "space_group": "Imm2", "property": "relaxed structure and formation energy", "method": {"name": "r²SCAN", "program": "our DFT code", "known_error": "On alloys and other crystals with few anions or none in our tests, it missed measured formation enthalpies by 0.05 eV per atom and volumes by 1.5% on average. Its competing phases and elements may have used one too. Put on one zero, their energies agreed within 0.13 meV per atom in nine of ten, but about one magnetic run in fifty ended in another state."}, "notes": ["A learned potential took the relaxation's first steps, and DFT finished it. No distortion of lower symmetry was looked for, except any that an order of spins or orbitals brings, so the crystal may be unstable against one.", "The values with spin–orbit coupling rest on a further run, with no atom moved. All the others leave it out. In our tests on six compounds, our DFT code and VASP differed by 0.01 eV per atom on average in the coupling's effect on the formation energy.", "The hull is built from a list of measured and predicted phases of these elements, in the same method. Most of those were relaxed by a learned potential and then loosely by DFT, which in a few left the potential's cell as it was.", "In our tests the cohesive energies of 22 transition metals missed by 0.4 eV per atom on average, and a compound carries its elements' errors in proportion.", "The states at the Fermi level are averaged over about 0.1 eV.", "The formation energy is relative to fcc Ca, double hcp La, fcc Ir and fcc Al.", "Our list of phases has no other structure of this formula, so none was compared."], "structure": {"cell": {"a": 4.039, "b": 5.865, "c": 9.021}, "sites": [["Ca", "2a", 0, 0, 0], ["La", "2a", 0, 0, 0.3937], ["Ir", "4d", 0, 0.2572, 0.7018], ["Al", "2b", 0, 0.5, 0.2008]], "relaxed_in": "r²SCAN", "before_relaxation": {"source": "a calculated one from the Open Quantum Materials Database", "space_group": "Imm2", "cell": {"a": 4.071, "b": 5.89, "c": 9.024}, "sites": [["Ca", "2a", 0, 0, 0], ["La", "2a", 0, 0, 0.3969], ["Ir", "4d", 0, 0.2597, 0.7013], ["Al", "2b", 0, 0.5, 0.2017]]}}, "values": {"formation_energy_eV_per_atom": -0.793, "energy_above_hull_meV_per_atom": 0, "cohesive_energy_eV_per_atom": 5.56, "band_gap_eV": 0.0, "states_at_fermi_level_per_eV_per_atom": 0.54, "unenhanced_sommerfeld_coefficient_mJ_per_K2_per_mol_of_atoms": 1.26, "density_g_per_cm3": 9.18, "volume_Å3_per_atom": 21.37, "magnetic_order": "none", "formation_energy_with_spin_orbit_eV_per_atom": -0.775, "band_gap_with_spin_orbit_eV": 0.0, "states_at_fermi_level_with_spin_orbit_per_eV_per_atom": 0.52, "dimensions_of_bonding": 3, "is_polar": true, "nearest_neighbours_Å": {"Ir–Al": 2.52, "La–Ir": 3.02, "Ca–Ir": 3.07}, "neighbours": {"Ca": "6 Ir (4 at 3.07 and 2 at 3.08 Å), 4 Al (2 at 3.37 and 2 at 3.45 Å) and 5 La (1 at 3.55 and 4 at 3.69 Å)", "La": "6 Ir (4 at 3.02 and 2 at 3.16 Å), 4 Al (2 at 3.41 and 2 at 3.43 Å), 5 Ca (1 at 3.55 and 4 at 3.69 Å) and 2 La at 4.04 Å", "Ir": "2 Al at 2.52 Å (106° apart), 2 Ir at 2.85 and 3.02 Å, 3 La (2 at 3.02 and 1 at 3.16 Å) and 3 Ca (2 at 3.07 and 1 at 3.08 Å)", "Al": "4 Ir at 2.52 Å, 4 Ca (2 at 3.37 and 2 at 3.45 Å) and 4 La (2 at 3.41 and 2 at 3.43 Å) [distorted icosahedron]"}, "lowest_mixture_of_other_formulas": [{"formula": "Ca2Ir2Al", "space_group": "C2/c", "share_of_atoms": 0.5, "formation_energy_eV_per_atom": -0.678, "structure_is_by_analogy": true}, {"formula": "La2Ir2Al", "space_group": "C2/c", "share_of_atoms": 0.5, "formation_energy_eV_per_atom": -0.878, "structure_is_from": "Alexandria"}], "energy_above_that_mixture_meV_per_atom": -15}, "notes_on_the_results": {"notes": ["The relaxed crystal is itself among the listed phases, one from OQMD.", "No lower state came from starting with parallel spins."]}, "run_times": {"relaxation_and_ground_state": ["The learned potential PET-MAD, first guess at the structure, which DFT may not use (5 atoms): 13 s on 4 vCPUs (AMD EPYC).", "Our DFT code, r²SCAN single point, 5 runs (5 atoms): from 9 s (288 k-points, light settings) to 45 s (864 k-points) on 4 vCPUs (AMD EPYC), summing to 1.7 min.", "Our DFT code, r²SCAN relaxation (5 atoms, 432 k-points, 6 steps): 26 s on 4 vCPUs (AMD EPYC).", "Our DFT code, r²SCAN single point with band energies (5 atoms, 576 k-points, bands at 323 k-points): 87 s on 4 vCPUs (AMD EPYC).", "Our DFT code, r²SCAN single point with density of states (5 atoms, 256 k-points, 2,048-point k-mesh for the density of states): 18 s on 4 vCPUs (AMD EPYC).", "Our DFT code, r²SCAN+SOC single point with density of states (5 atoms, 256 k-points, 2,048-point k-mesh for the density of states): 34 s on 16 vCPUs (AMD EPYC).", "Together these used 25 vCPU-minutes."]}}